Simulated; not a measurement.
{"formula": "MnPt2Cu5", "space_group": "Pbam", "property": "plasma frequency and Fermi velocity", "method": {"name": "r²SCAN", "program": "The DFT code and BoltzTraP2 26.3.1", "known_error": "In our tests on 28 metals, its plasma frequencies missed the measured ones by 13% in the median and were mostly too high, most of all in the magnets Fe and FeSn, at 1.7 and 2.6 times the measured."}, "notes": ["BoltzTraP2 interpolated the bands from 743 irreducible k-points. The sums over the Fermi surface are at 300 K, without spin–orbit coupling. The plasma frequency is Drude's, unscreened. All electrons are taken to have one mean free path λ, which isn't calculated. Correlations that make electrons heavier are left out.", "These are the figures of the magnetic order that is given, and can change much with that order.", "The remaining notes are on the crystal's structure and ground state.", "r²SCAN can give a metal moments that are too large, or that the real one lacks, and can choose the wrong order."], "values": {"plasma_frequency_eV": 4.98, "rms_fermi_velocity_1e5_m_per_s": 6.79, "resistivity_times_mean_free_path_1e-16_ohm_m2": 14.5, "lowest_plasma_frequency_eV": 4.83, "highest_plasma_frequency_eV": 5.06, "resistivity_times_mean_free_path_along_best_axis_1e-16_ohm_m2": 12.7, "resistivity_times_mean_free_path_along_worst_axis_1e-16_ohm_m2": 16.5}, "structure": {"cell": {"a": 5.267, "b": 10.522, "c": 3.713}, "sites": [["Mn", "2a", 0, 0, 0], ["Pt", "4h", 0.252, 0.1247, 0.5], ["Cu", "2c", 0, 0.5, 0], ["Cu", "4g", 0.0038, 0.2514, 0], ["Cu", "4h", 0.2469, 0.372, 0.5]], "relaxed_in": "r²SCAN", "starting_structure": "a calculated one from the Alexandria database"}, "ground_state": {"method": "r²SCAN", "program": "dft", "energy_above_hull_meV_per_atom": 22, "magnetic_order": "antiferromagnetic"}, "notes_on_the_results": {"notes": ["The plasma frequency is 5.06 eV along c, 5.04 along a and 4.83 along b, with a root mean square of 4.98. On their own k-mesh, these sums have 0.26 states per eV and atom at the Fermi level.", "The resistivity times λ is 12.7 × 10⁻¹⁶ Ω m² along c, 14.8 along a and 16.5 along b, with a harmonic mean of 14.5."]}, "run_times": {"this_property": ["r²SCAN single point with band energies, 10 runs (16 atoms, 420 k-points, spin-polarised): from 42 s (bands at 160 k-points) to 1.8 min (bands at 110 k-points) on 16 vCPUs, summing to 9.6 min.", "BoltzTraP2, band interpolation and Boltzmann transport, 3 runs (16 atoms, 16 bands): from 13 s (110 irreducible k-points) to 15 s (743 irreducible k-points) on 4 vCPUs (AMD EPYC), summing to 42 s.", "Together these used 2.6 vCPU-hours."]}}